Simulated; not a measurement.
{"formula": "MgP4", "space_group": "P2_1/c", "property": "relaxed structure and formation energy", "method": {"name": "r²SCAN", "program": "dft", "known_error": "On compounds other than oxides and halides in our tests, it missed measured formation enthalpies by 0.06 eV per atom and volumes by 1.6% on average. Its competing phases and elements may have used any of our builds. Put on one zero, their energies agreed within 0.13 meV per atom in nine of ten, but about one magnetic run in fifty ended in another state."}, "notes": ["A learned potential took the relaxation's first steps, and DFT finished it. No distortion of lower symmetry was looked for, except any that an order of spins or orbitals brings, so the crystal may be unstable against one.", "The hull is built from a list of measured and predicted phases of these elements, in the same method. Most of those were relaxed by a learned potential and then loosely by DFT, which in a few left the potential's cell as it was.", "A label such as P1 counts that element's sites, in the structure's order.", "The formation energy is relative to hcp Mg and black P (measured enthalpies usually start from red P or else from white P, which lies higher)."], "structure": {"cell": {"a": 5.176, "b": 5.104, "c": 7.56, "beta": 98.76}, "sites": [["Mg", "2a", 0, 0, 0], ["P", "4e", 0.2536, 0.206, 0.7536], ["P", "4e", 0.3975, 0.6086, 0.0994]], "relaxed_in": "r²SCAN", "before_relaxation": {"source": "a measured one from the Crystallography Open Database", "space_group": "P2_1/c", "cell": {"a": 5.144, "b": 5.085, "c": 7.526, "beta": 98.66}, "sites": [["Mg", "2a", 0, 0, 0], ["P", "4e", 0.2519, 0.2072, 0.7539], ["P", "4e", 0.3964, 0.6096, 0.0987]]}}, "values": {"formation_energy_eV_per_atom": -0.399, "energy_above_hull_meV_per_atom": 0, "cohesive_energy_eV_per_atom": 3.45, "band_gap_eV": 0.77, "gap_is_direct": false, "least_direct_gap_eV": 0.91, "density_g_per_cm3": 2.49, "volume_Å3_per_atom": 19.74, "magnetic_order": "none", "dimensions_of_bonding": 3, "is_polar": false, "nearest_neighbours_Å": {"P–P": 2.18, "Mg–P": 2.62}, "neighbours": {"Mg": "6 P (2 at 2.62, 2 at 2.65 and 2 at 2.88 Å) [MgP₆ octahedron]", "P1": "2 P at 2.18 and 2.19 Å (106° apart) and 2 Mg at 2.62 and 2.65 Å", "P2": "3 P (1 at 2.18, 1 at 2.19 and 1 at 2.26 Å) and 1 Mg at 2.88 Å"}, "lowest_mixture_of_other_formulas": [{"formula": "MgP2", "space_group": "P4_32_12", "share_of_atoms": 0.6, "formation_energy_eV_per_atom": -0.481, "structure_is_by_analogy": true}, {"formula": "P", "share_of_atoms": 0.4}], "energy_above_that_mixture_meV_per_atom": -111}, "measured": ["Measured at an unlisted temperature: a = 5.144 Å, b = 5.085 Å, c = 7.526 Å and β = 98.66° (Zeitschrift für anorganische und allgemeine Chemie 422, 219, 1976; COD 1528274). The relaxed volume is 1.4% larger. In the measured cell, the relaxed fractional coordinates put every atom within 0.02 Å of its measured place.", "Measured: density 2.56 g/cm³ (CdP4 type, powder, directly measured density).", "Measured: volume 19.46 Å³/atom (diffraction)."], "notes_on_the_results": {"notes": ["Through its 6 P, Mg shares corners with 4 Mg (Mg–P–Mg 120°).", "Another structure of this formula, one built by analogy with a form of MgAs₄, in space group P4_12_12, lies 2 meV per atom above the crystal, which counts as a tie, and has nearly the same volume.", "The relaxed crystal is itself among the listed phases, one from the Materials Project, and the Materials Project or the COD lists a sample in its space group.", "No moments survive from a start with parallel spins.", "The band gap is indirect, from Γ to a point near k = (0.12, 0, −0.21). At their nearest, the two edges' k-points lie 0.21 Å⁻¹ apart. The least direct gap lies at Γ. Here k is in the reciprocal axes of the conventional cell.", "At its size, the gap in r²SCAN is typically 20 to 40% too narrow, by our tests, and can be under half the real one."]}, "run_times": {"relaxation_and_ground_state": ["r²SCAN single point, 2 runs (10 atoms): 8 s (48 k-points, spin-polarised) and 11 s (200 k-points) on 4 vCPUs (AMD EPYC).", "r²SCAN relaxation (10 atoms, 96 k-points, 6 steps): 6 s on 16 vCPUs (AMD EPYC).", "r²SCAN single point with band energies (10 atoms, 120 k-points, bands at 217 k-points): 8 s on 16 vCPUs (AMD EPYC).", "r²SCAN single point with band energies (10 atoms, 120 k-points, bands at 15 k-points): 10 s on 4 vCPUs (AMD EPYC).", "Together these used 5.7 vCPU-minutes."]}}